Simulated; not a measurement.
{"formula": "Cs4GeS4", "space_group": "P4_2/nmc", "property": "refractive index and optical absorption", "method": {"name": "r²SCAN+rVV10 by independent particles, moved to HSE06's gap, without excitons, local fields, phonons or spin–orbit coupling", "program": "dft", "known_error": "In our tests on 54 crystals with direct gaps over 1.2 eV, it missed the refractive index measured below the gap by 3% on average, while Abbe numbers were about a quarter too high, and absorption near the edge was often only half the measured."}, "notes": ["The onsets share the error of HSE06's gap. In our tests on 150 semiconductors to which it gave 1 to 4 eV, HSE06 missed the measured gap by 0.3 eV on average, and was up to about 1 eV too narrow in ionic ones.", "Coordinates of k are in the reciprocal axes of the conventional cell.", "The remaining notes are on the crystal's structure and ground state.", "The gap in r²SCAN+rVV10 is typically 20 to 30% too narrow, by our tests."], "caution": "The crystal's structure or ground state is in some doubt; see the notes after the results.", "structure": {"origin_choice": 2, "cell": {"a": 9.515, "c": 7.113}, "sites": [["Cs", "8g", 0.25, 0.0315, 0.597], ["Ge", "2a", 0.75, 0.25, 0.75], ["S", "8g", 0.25, 0.5546, 0.0767]], "relaxed_in": "r²SCAN+rVV10", "starting_structure": "a calculated one from the Alexandria database"}, "values": {"refractive_index_at_long_wavelengths": 1.92, "electronic_permittivity": 3.69, "refractive_index_at_589_nm": 1.98, "refractive_index_at_589_nm_by_polarisation": {"across c": 1.99, "along c": 1.98}, "birefringence_at_long_wavelengths": 0.009, "birefringence_at_589_nm": 0.009, "abbe_number": 21, "onset_of_direct_absorption_at_1_per_μm_eV": 4.04, "onset_above_band_gap_eV": 0.39, "onset_of_direct_absorption_at_10_per_μm_eV": 4.49, "direct_absorption_at_589_nm_per_μm": 0, "efficiency_of_an_ideal_solar_cell_0.5_μm_thick_by_direct_absorption_percent": 0.1}, "ground_state": {"method": "r²SCAN+rVV10", "program": "dft", "energy_above_hull_meV_per_atom": 16, "magnetic_order": "none"}, "notes_on_the_results": {"notes": ["Every transition is moved up by 0.70 eV, which makes the least direct gap 3.67 eV, as in HSE06. That is also its band gap, to within 0.02 eV.", "The transition across r²SCAN+rVV10's least direct gap, at a point near k = (0, 0, 0.34), is forbidden or nearly so: its Kane energy 2|p|²/m is under 0.01 eV. The first transition at that point whose mean Kane energy is 1 eV or more lies 1.33 eV higher.", "Direct absorption that is under 1 per μm, but can still matter in a thick piece, begins at the least direct gap of 3.67 eV.", "Some polarisation reaches 1 per μm at 4.00 eV, and at 4.16 eV all of them do, a spread of 0.16 eV. By axis, it is first reached at 4.00 eV across c and 4.16 eV along c.", "Up to 11 eV, the mean ε₂, smoothed by 0.1 eV, has peaks of 2.4 at 4.7 eV, 7.6 at 6.8 eV and 4.1 at 7.4 eV.", "The remaining notes are on the crystal's structure and ground state.", "The crystal lies 16 meV per atom above another structure of this formula, one built by analogy with a form of K₄GeS₄, in space group P-43n."]}, "run_times": {"this_property": ["HSE06 single point with band energies (18 atoms, 16 k-points, bands at 2 k-points): 37 s on 32 vCPUs (AMD EPYC).", "r²SCAN+rVV10 single point with independent-particle optics (18 atoms, 36 k-points, 183 bands, k·p interpolation between the k-points): 85 s on 4 vCPUs (Intel Xeon).", "r²SCAN+rVV10 single point with independent-particle optics (18 atoms, 36 k-points, 1 k-point for the optics, 44 empty bands): 45 s on 4 vCPUs (Intel Xeon).", "Together these used 28 vCPU-minutes."]}}